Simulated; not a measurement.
{"step": "NH3* + O* → NH2* + OH*", "covered_by": "O*, 12 in the cell, or 8.9 a nm²", "face": "Ru(10-15)", "about": "Part of a network of reactions for the thermal atomic layer deposition of Ru on itself. The slab was cut from the crystal at rev-vdW-DF2's lattice (a = 2.711, c = 4.276 Å), and is 7.2 Å thick, with its lowest 50% of atoms held. It has narrow (0001) terraces, between steps of both close-packed sorts. In rev-vdW-DF2's tests of this slab with Cl, CO and an adatom, a finer k-mesh than the energies' moved an energy of adsorption by up to 0.01 eV (0.6%), a wider cell (where the site was the same) by 0.01 eV (0.6%), and more held layers by 0.13 eV (7.0%), where the percentages are of those energies' mean size.", "method": "Plane-wave PAW DFT in our DFT code. rev-vdW-DF2 made the structures and vibrations, from starts that learned potentials proposed, and r²SCAN+rVV10, optB88-vdW and RPBE are single points on those structures. optB88-vdW is close kin to rev-vdW-DF2, so their agreement shows little. RPBE has no dispersion, so it binds large fragments too weakly, to the slab and to each other. A star marks what is adsorbed. Energies are electronic, with no zero-point energy unless they say so. PET-MAD ran with D3 dispersion. The slab is Ru80, with its lowest 40 atoms held, in a cell of 1.35 nm² by 22.5 Å, with a dipole correction. Its k-mesh is 2×2 shifted for structures and 3×3 for energies, which are extrapolated from a Gaussian smearing of 0.2 eV. Each energy had a search for lower electronic states. rev-vdW-DF2's also tested for a magnet, and the other methods have spin only where it found one. In a bond or a structure the slab's atoms are marked (s) and the layer's (l), and z is from the slab's highest atom under the layer alone. Atoms count as bonded within 1.22 times the sum of their covalent radii plus 0.1 Å, and hollows of different stacking aren't told apart. Wavenumbers are with the slab held still, so by the reduced mass the stretch of a bond to one of its atoms is too low, by up to about half where that atom is much the lighter. The layer is held still too, so the stretch of a heavy atom's bond to one of its light atoms can be several times too low. The layer's copies are spectators, and whatever the equation names is added to them. Every structure has that same count, which stay whole on the slab but are arranged anew, and its energy is taken against the layer alone, as its own search arranged it, which needn't be the lowest way. What is added can squeeze the spectators into the rest of a small cell, which can cost more than on a wide face at this coverage. Only a metal atom that is added, bare or in a complex, may bond to spectators, and not if one of its ligands is their like. Any other bond to one counts as another species, and so as another step. Whether such a layer would form, or last at a process's temperature, isn't tested here. Each reactant and product is at its lowest found, in a cell of its own with the whole layer.", "the_layer_alone_in_rev-vdW-DF2": {"copies_by_their_bonds": {"O to 3 Ru": 8, "O to 2 Ru": 4}}, "search": "The learned potential PET-MAD began 18 scans and 40 guesses with the bonds half made, tried tops in 64 further arrangements of the spectators, and refined the lowest. DFT tried 3 of its lowest paths, and a lower one may exist. Moves between sites, of the spectators too, are taken to be faster than the step.", "known_errors": ["Against 15 barriers of small molecules on Ru, Rh, Ir and NiAl, derived from measurements (three are those of functionals that match molecular beams, one of them RPBE), the mean absolute error was 0.41 eV (46% of the mean size) in rev-vdW-DF2, 0.50 (55%) in r²SCAN+rVV10, 0.35 (39%) in optB88-vdW and 0.16 (18%) in RPBE. On average rev-vdW-DF2 put the 7 from the gas 0.56 eV (77%) too low, the 5 splittings on the surface 0.29 eV (31%) too low and the 3 recombinations 0.28 eV (22%) too high. In rev-vdW-DF2, 29 differences between them of over 0.2 eV (0.87 on average) were 58% off, and 86% had the right sign. So rev-vdW-DF2 missed our pass mark (0.2 eV and 25%, with differences under 50% off and 85% right in sign). RPBE met it. Trends between faces are barely tested. No measured case had a halogen, a precursor or a large ligand, or was on Mo or a silicide.", "That check is of clean faces. Among spectators only two values were checked, water's binding among O on Ru and CO's barrier to burning among O on Rh (with 0.44 of a layer, against the measured 0.5), and the mean absolute error was 0.18 eV (20% of the mean size) in rev-vdW-DF2, 0.33 (37%) in r²SCAN+rVV10, 0.18 (21%) in optB88-vdW and 0.27 (30%) in RPBE. These are too few for a pass.", "A lower arrangement may exist. A fragment that is no step's reactant has seldom had such a start.", "Of 161 random states and tops on covered faces, a search twice as long from another seed found one lower by over 0.1 eV for 29 (18%), by 1.12 eV at most, and only a higher one for 25. It found one for 1 of the 2 that had none.", "In 14 random cases with no spin in the narrower cells, VASP's r²SCAN+rVV10 gave the saddles' heights over their two ends within 0.008 eV of this program's on average (1.0% of their mean size), and 0.04 eV at worst."], "outcome": "The top is a saddle that was converged on DFT's forces, with a negative curvature along its mode. DFT relaxations from its two sides gave the structures before and after it. Those could stop at 0.05 eV/Å, so either may be a shelf and no true minimum.", "top_above_the_reactants_eV": {"covered": {"rev-vdW-DF2": 1.23, "r²SCAN+rVV10": 1.25, "optB88-vdW": 1.24, "RPBE": 1.22, "range": "0.03 eV, 2% of their mean size (0.02 eV without RPBE)"}, "clean": {"rev-vdW-DF2": 1.0, "r²SCAN+rVV10": 1.07, "optB88-vdW": 0.99, "RPBE": 0.9}}, "top_above_the_products_eV": {"covered": {"rev-vdW-DF2": 1.21, "r²SCAN+rVV10": 1.04, "optB88-vdW": 1.26, "RPBE": 1.58, "range": "0.54 eV, 42% of their mean size (0.22 eV without RPBE)"}, "clean": {"rev-vdW-DF2": 1.18, "r²SCAN+rVV10": 1.28, "optB88-vdW": 1.17, "RPBE": 1.08}}, "reaction_energy_eV": {"covered": {"rev-vdW-DF2": 0.02, "r²SCAN+rVV10": 0.21, "optB88-vdW": -0.02, "RPBE": -0.36, "range": "0.57 eV, 374% of their mean size (0.23 eV without RPBE)", "signs": "differ, but only by RPBE's"}, "clean": {"rev-vdW-DF2": -0.18, "r²SCAN+rVV10": -0.21, "optB88-vdW": -0.18, "RPBE": -0.18}}, "rise_of_the_top_from_the_clean_face_eV": {"rev-vdW-DF2": 1.27, "r²SCAN+rVV10": 1.3, "optB88-vdW": 1.2, "RPBE": 1.65, "range": "0.45 eV, 33% of their mean size (0.10 eV without RPBE)", "signs": "agree"}, "rates": {"about": "By transition-state theory, at kT/h over the highest in free energy of the top and the two sides, with no tunnelling, diffusion or count of equivalent paths. Where two fragments meet, a constant is per site, and is to be multiplied by both coverages. The adsorbate's atoms vibrate harmonically on a rigid slab, with imaginary modes and those under 50 cm⁻¹ raised to that, which understates the entropy of what is loosely bound. They leave out the layer's own vibrations and the entropy of its arrangements.", "°C": [200, 300, 400], "forward": {"rev-vdW-DF2_zero_point_change_to_the_top_eV": -0.1, "rev-vdW-DF2_prefactor_over_the_top_at_300_°C_per_s": "6.2e+12", "log10_rate_constant_per_s": {"rev-vdW-DF2": [0.7, 2.9, 4.4], "r²SCAN+rVV10": [0.5, 2.7, 4.2], "optB88-vdW": [0.6, 2.8, 4.3], "RPBE": [0.8, 2.9, 4.4], "range": [0.3, 0.2, 0.2], "range_without_RPBE": [0.2, 0.2, 0.2]}}, "backward": {"rev-vdW-DF2_zero_point_change_to_the_top_eV": -0.06, "rev-vdW-DF2_prefactor_over_the_top_at_300_°C_per_s": "5.1e+12", "log10_rate_constant_per_s": {"rev-vdW-DF2": [0.4, 2.6, 4.1], "r²SCAN+rVV10": [2.2, 4.0, 5.3], "optB88-vdW": [-0.1, 2.1, 3.7], "RPBE": [-3.6, -0.7, 1.3], "range": [5.8, 4.7, 4.0], "range_without_RPBE": [2.3, 1.9, 1.6]}}}, "in_rev-vdW-DF2": {"apart": {"NH3*": "N to 1 Ru", "O*": "O to 2 Ru", "NH2*": "N to 2 Ru", "OH*": "O to 2 Ru"}, "along_the_path": {"before": {"eV_against_the_top_on_the_structures_mesh": -0.7, "parting_N1–H4_Å": 1.04, "forming_H4–O5_Å": 1.76, "bonded": "N to 1 Ru; O to 2 Ru"}, "top": {"eV_against_the_top_on_the_structures_mesh": 0.0, "parting_N1–H4_Å": 1.9, "forming_H4–O5_Å": 1.01, "bonded": "N to 1 Ru; O to 2 Ru"}, "after": {"eV_against_the_top_on_the_structures_mesh": -0.54, "parting_N1–H4_Å": 2.99, "forming_H4–O5_Å": 0.98, "bonded": "N to 2 Ru; O to 2 Ru"}}, "at_the_top": {"bonds_to_the_slab_Å": {"N1–Ru(s)": [2.05], "O5–Ru(s)": [2.06, 2.11]}, "own_bonds_Å": {"N1–H2": 1.03, "N1–H3": 1.03, "H4–O5": 1.01}, "bader_charge_e": -0.71, "bader_charges_e": {"N1": -1.05, "H2": 0.39, "H3": 0.36, "H4": 0.57, "O5": -0.98}, "work_function_eV": {"the_layer_alone": 6.38, "with_it": 6.33}, "wavenumbers_cm-1": "108i 144 188 262 397 458 491 668 767 966 1023 1474 2956 3264 3370", "to_the_nearest_spectators_Å": ["H3–O(l) 2.32", "H2–O(l) 2.47", "O5–O(l) 3.19"], "structure_Å": "N1 0.00 0.00 0.96; H2 -0.65 -0.21 1.73; H3 0.36 0.96 1.11; H4 1.82 -0.44 1.25; O5 2.83 -0.33 1.28; Ru(s) -0.79 -0.55 -0.85; Ru(s) 3.38 1.08 -0.20; Ru(s) 3.79 -1.39 -0.20; O(l) 1.74 2.56 0.15; O(l) -3.01 -0.86 1.38; O(l) 4.95 -2.65 0.80"}}, "run_times": ["a search for a fragment's layers with the learned potential PET-MAD (112 atoms): 3,385 s on 16 vCPUs (AMD EPYC).", "anneals by molecular dynamics, and relaxations with a learned potential, and not DFT (92 atoms): 122 s on one shared H100.", "relaxations with a learned potential, and not DFT (92 atoms): 2 s on one shared H100.", "rev-vdW-DF2 relaxation of a slab in our DFT code, 5 runs (92 atoms): 61 to 148 s each on 16 vCPUs (AMD EPYC).", "rev-vdW-DF2 single point on a slab in our DFT code, with a search for lower electronic states, 3 runs (92 to 97 atoms): 49 to 625 s each on 16 vCPUs (AMD EPYC, Intel Xeon).", "a search for a fragment's poses with the learned potential PET-MAD (84 atoms): 68 s on 16 vCPUs (AMD EPYC).", "a search for a step's saddles with the learned potential PET-MAD, 2 runs (85 to 97 atoms): 537 to 1,942 s each on 16 vCPUs (AMD EPYC, Intel Xeon).", "a search for a fragment's poses among spectators with the learned potential PET-MAD (96 atoms): 453 s on 16 vCPUs (Intel Xeon).", "rev-vdW-DF2 search for a saddle and its ends in our DFT code, with the learned potential PET-MAD choosing the steps (97 atoms): 1,440 s on 16 vCPUs (AMD EPYC).", "r²SCAN+rVV10 single point on a slab in our DFT code, with a search for lower electronic states, 2 runs (92 to 97 atoms): 301 to 465 s each on 16 vCPUs (AMD EPYC, Intel Xeon).", "optB88-vdW single point on a slab in our DFT code, with a search for lower electronic states, 2 runs (92 to 97 atoms): 114 to 193 s each on 16 vCPUs (AMD EPYC, Intel Xeon).", "RPBE single point on a slab in our DFT code, with a search for lower electronic states, 2 runs (92 to 97 atoms): 58 to 83 s each on 16 vCPUs (AMD EPYC).", "rev-vdW-DF2 force constants of an adsorbate by finite differences in our DFT code (97 atoms): 722 s on 16 vCPUs (AMD EPYC)."]}